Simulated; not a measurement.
{"formula": "Ba4Ga3Si", "space_group": "Pmm2", "property": "magnetic ground state among collinear orders", "method": {"name": "r²SCAN", "program": "dft", "known_error": "On metals with no moment on V to Ni or in an f shell in our tests, it told rightly whether a magnet has a net moment or is an antiferromagnet in 4 of 7, gave moments to 7 of 18 that have no magnetic order, and made weak magnets' moments several times too large. Its competing phases and elements may have used any of our builds. Put on one zero, their energies agreed within 0.13 meV per atom in nine of ten, but about one magnetic run in fifty ended in another state."}, "notes": ["The moments are spins alone, and a site's is that within a sphere whose radius is about 0.4 of its atom's shortest bond.", "A label such as Ga1 counts that element's sites, in the structure's order."], "caution": "Some of these results are doubtful; see the notes after them.", "values": {"magnetic_order": "antiferromagnetic", "kind_of_order_is_decided_in_this_method": true, "net_moment_μB_per_formula_unit": 0.0, "site_moments_μB": {"Ga1": [0.1, -0.1], "Ga2": [0.1, -0.1], "Ga3": [0.1, -0.1]}, "list_of_orders": [{"order": "the ground state's order", "energy_meV_per_magnetic_atom": -7.1}, {"order": "parallel spins", "energy_meV_per_magnetic_atom": 0}, {"order": "no moments", "energy_meV_per_magnetic_atom": 13.6}]}, "structure": {"cell": {"a": 4.419, "b": 4.926, "c": 12.806}, "sites": [["Ba", "1a", 0, 0, 0], ["Ba", "1b", 0, 0.5, 0.4952], ["Ba", "1c", 0.5, 0, 0.2687], ["Ba", "1d", 0.5, 0.5, 0.7861], ["Ga", "1a", 0, 0, 0.6962], ["Ga", "1b", 0, 0.5, 0.1925], ["Ga", "1c", 0.5, 0, 0.5844], ["Si", "1d", 0.5, 0.5, 0.0766]], "relaxed_in": "r²SCAN", "starting_structure": "a calculated one from the Alexandria database"}, "ground_state": {"method": "r²SCAN", "program": "dft", "energy_above_hull_meV_per_atom": 35}, "notes_on_the_results": {"notes": ["By their coarse meshes of k-points, the list's energies can be several meV off.", "Spins are opposed in all of the Ga1–Ga3 pairs at 2.63 Å. The spins form (210) layers 1.0 Å apart, two up and two down. Only some starts reach its moments, and DFT often gives such a metal moments that the real one lacks, so this one's may not be real.", "This is the lowest state found from seven collinear starts. The list's distances and energies, per Ga, are from rougher runs with fewer k-points, on the structure relaxed from parallel spins. With the two compared states relaxed and with the full k-points, this state lies 11.1 meV per Ga below parallel spins."]}}